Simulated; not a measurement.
{"formula": "KSrMnCl5", "space_group": "C2/c", "property": "relaxed structure and formation energy", "method": {"name": "r²SCAN+U+rVV10 (U = 1.7 eV on Mn)", "program": "dft", "known_error": "On oxides and halides with a U in our tests, it missed measured formation enthalpies by 0.03 eV per atom and volumes by 2% on average. Its competing phases and elements may have used any of our builds. Put on one zero, their energies agreed within 0.13 meV per atom in nine of ten, but about one magnetic run in fifty ended in another state."}, "notes": ["A learned potential took the relaxation's first steps, and DFT finished it. No distortion of lower symmetry was looked for, except any that an order of spins or orbitals brings, so the crystal may be unstable against one.", "The hull is built from a list of measured and predicted phases of these elements, in the same method. Most of those were relaxed by a learned potential and then loosely by DFT, which in a few left the potential's cell as it was.", "The energies of the metals with a U, and of O₂, F₂ and Cl₂, each have a shift that is fitted to measured formation enthalpies.", "A label such as Cl1 counts that element's sites, in the structure's order.", "The formation energy is relative to bcc K, fcc Sr (ferromagnetic in r²SCAN+rVV10, unlike the real metal; the moments lower that metal by about 8 meV per Sr atom), Mn's fitted energy and Cl₂'s fitted energy.", "Our list of phases has no other structure of this formula, so none was compared.", "In our tests on five chlorides and bromides, the gap in r²SCAN with a U was up to 1.5 eV too narrow.", "r²SCAN+U+rVV10 can choose the wrong magnetic order, or give one to a crystal that really has none."], "caution": "Some of these results are doubtful; see the notes after them.", "structure": {"cell": {"a": 8.909, "b": 12.252, "c": 9.806, "beta": 111.55}, "sites": [["K", "4e", 0, 0.3544, 0.25], ["Sr", "4a", 0, 0, 0], ["Mn", "4e", 0, 0.6815, 0.25], ["Cl", "4e", 0, 0.1072, 0.25], ["Cl", "8f", 0.1358, 0.2056, 0.6369], ["Cl", "8f", 0.1657, 0.4343, 0.9417]], "relaxed_in": "r²SCAN+U+rVV10 (U = 1.7 eV on Mn)", "before_relaxation": {"source": "a calculated one from the Alexandria database", "space_group": "C2/c", "cell": {"a": 9.175, "b": 12.369, "c": 10.24, "beta": 112.64}, "sites": [["K", "4e", 0, 0.3459, 0.25], ["Sr", "4a", 0, 0, 0], ["Mn", "4e", 0, 0.6809, 0.25], ["Cl", "4e", 0, 0.0974, 0.25], ["Cl", "8f", 0.1251, 0.2082, 0.6361], ["Cl", "8f", 0.1664, 0.4375, 0.9269]]}}, "values": {"formation_energy_eV_per_atom": -2.18, "energy_above_hull_meV_per_atom": 91, "band_gap_eV": 4.77, "gap_is_direct": true, "least_direct_gap_eV": 4.77, "density_g_per_cm3": 2.39, "volume_Å3_per_atom": 31.11, "magnetic_order": "ferromagnetic", "kind_of_order_is_decided_in_this_method": false, "net_moment_μB_per_formula_unit": 5.0, "dimensions_of_bonding": 3, "is_polar": false, "nearest_neighbours_Å": {"Mn–Cl": 2.37, "Sr–Cl": 2.78, "K–Cl": 3.03}, "neighbours": {"K": "9 Cl (5 at 3.03 to 3.22 and 4 at 3.94 to 3.98 Å)", "Sr": "6 Cl (2 at 2.78, 2 at 2.90 and 2 at 2.93 Å) [SrCl₆ octahedron, angles 82 to 98°]", "Mn": "4 Cl (2 at 2.37 and 2 at 2.38 Å) [MnCl₄ tetrahedron, angles 105 to 116°]", "Cl1": "2 Sr at 2.78 Å and 1 K at 3.03 Å", "Cl2": "1 Mn at 2.37 Å, 1 Sr at 2.90 Å and 1 K at 3.11 Å", "Cl3": "1 Mn at 2.38 Å, 1 Sr at 2.93 Å and 2 K at 3.22 and 3.94 Å"}, "lowest_mixture_of_other_formulas": [{"formula": "KMnCl3", "space_group": "Pnma", "share_of_atoms": 0.625, "formation_energy_eV_per_atom": -1.919, "structure_is_from": "the Materials Project"}, {"formula": "SrCl2", "space_group": "Pnma", "share_of_atoms": 0.375, "formation_energy_eV_per_atom": -2.857, "structure_is_by_analogy": true}], "energy_above_that_mixture_meV_per_atom": 91}, "notes_on_the_results": {"notes": ["The lowest orders that were compared lie within 1 meV per magnetic atom of each other, so in this method the crystal would order only below about 10 K, if at all, unless other pairs of spins couple more strongly.", "Through its 6 Cl, Sr shares corners with 2 Sr (Sr–Cl–Sr 124°) and 4 Mn. Through its 4 Cl, Mn shares corners with 4 Sr. That count leaves out K.", "The SrCl₂ in the mixture lies 9 meV per atom below a measured form, which is in space group Fm-3m (COD 1541509).", "The magnetic order is undecided, since the lowest states are too close to rank with confidence.", "The gap depends on the order: in r²SCAN+U+rVV10 and on the same k-points, another state, with opposed spins and no net moment, has a gap that is 0.26 eV wider.", "Occupations of the d shells' natural orbitals, out of 1 for each spin, with U = 1.7 eV on Mn: Mn, majority 1.00 × 2, 0.99 × 3 and minority 0.08, 0.07 × 2, 0.04, 0.03.", "The band gap is direct, at Γ. Both edges of the gap belong to the majority spin."]}, "run_times": {"relaxation_and_ground_state": ["The learned potential PET-OMat, first guess at the structure, which DFT may not use (16 atoms): 10 s on 4 vCPUs (Intel Xeon).", "r²SCAN+U+rVV10 single point, 10 runs (spin-polarised): from 8 s (16 atoms, 3×3×3 k-mesh) to 36 s (16 atoms, 84 k-points) on 16 vCPUs (Intel Xeon), summing to 2.5 min.", "r²SCAN+U+rVV10 single point, 5 runs (16 atoms, spin-polarised, light settings): from 14 s (18 k-points) to 22 s (16 k-points) on 4 vCPUs (Intel Xeon), summing to 90 s.", "r²SCAN+U+rVV10 relaxation (16 atoms, 3×3×3 k-mesh, spin-polarised, 6 steps): 29 s on 16 vCPUs (Intel Xeon).", "r²SCAN+U+rVV10 single point with band energies, 2 runs (16 atoms, 84 k-points, spin-polarised): 19 s (bands at 5 k-points) and 29 s (bands at 55 k-points) on 16 vCPUs (Intel Xeon).", "Together these used 67 vCPU-minutes."]}}